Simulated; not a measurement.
{"formula": "Rb5Li6B11O22", "space_group": "C2", "property": "relaxed structure and ground state", "method": {"name": "HSEsol", "program": "dft", "in_general": "The crystal is relaxed with density functional theory in a plane-wave PAW code, using HSEsol, a hybrid of PBEsol with a quarter of exact exchange at short range, with spin. DFT starts from a learned potential's guess (PET-MAD or PET-OMat) where that lies near the starting structure, and from the starting structure too where the guess goes far. A few collinear magnetic orders are tried wherever a moment survives, and the relaxation keeps the starting symmetry unless such an order lowers it. All this is at 0 K, for perfectly ordered crystals, without zero-point energy, spin–orbit coupling, a Hubbard U or long-range dispersion forces. Here r²SCAN relaxes each crystal first and searches its magnetic orders. HSEsol then relaxes it again on a coarser k-mesh, and its energy is corrected to the usual mesh by the change that r²SCAN shows between the two. In HSE06, where we tested it, that leaves an error of about 2 meV per atom in an insulator, and up to 20 in a metal. Where both functionals give a crystal no moments and a gap of over 0.15 eV, and r²SCAN shows that the coarser mesh displaces its structure, that is corrected in the same way.", "caveats": ["HSEsol keeps HSE06's screening length, which HSE06's authors chose partly by its agreement with 13 solids' measured band gaps, and this crystal may have been among them."]}, "structure": {"cell": {"a": 11.586, "b": 7.079, "c": 13.678, "beta": 107.37}, "sites": [["Rb", "2a", 0, 0, 0], ["Rb", "4c", 0.1828, 0.1371, 0.7866], ["Rb", "4c", 0.2006, 0.3273, 0.4116], ["Li", "4c", 0.0809, 0.5161, 0.5938], ["Li", "4c", 0.2107, 0.3025, 0.0471], ["Li", "4c", 0.225, 0.6674, 0.767], ["B", "2b", 0, 0.1383, 0.5], ["B", "4c", 0.0053, 0.845, 0.4095], ["B", "4c", 0.0124, 0.7063, 0.7653], ["B", "4c", 0.049, 0.4086, 0.1639], ["B", "4c", 0.1458, 0.5498, 0.9258], ["B", "4c", 0.1565, 0.9013, 0.3169], ["O", "2b", 0, 0.3272, 0.5], ["O", "2b", 0, 0.7381, 0.5], ["O", "4c", 0.0469, 0.0348, 0.5894], ["O", "4c", 0.0533, 0.525, 0.2454], ["O", "4c", 0.0631, 0.4018, 0.9142], ["O", "4c", 0.0624, 0.739, 0.6811], ["O", "4c", 0.0694, 0.8551, 0.2257], ["O", "4c", 0.1182, 0.6997, 0.8584], ["O", "4c", 0.1304, 0.869, 0.4075], ["O", "4c", 0.1418, 0.3049, 0.1584], ["O", "4c", 0.2371, 0.4739, 0.6821], ["O", "4c", 0.2497, 0.0459, 0.0006]], "relaxed_in": "HSEsol", "starting_structure": "a measured one from the Crystallography Open Database", "before_relaxation": {"space_group": "C2", "cell": {"a": 11.625, "b": 7.101, "c": 13.744, "beta": 106.87}, "sites": [["Rb", "2a", 0, 0, 0], ["Rb", "4c", 0.1758, 0.1466, 0.7871], ["Rb", "4c", 0.2034, 0.3501, 0.4114], ["Li", "4c", 0.0799, 0.5226, 0.5963], ["Li", "4c", 0.2077, 0.3151, 0.0458], ["Li", "4c", 0.2266, 0.6755, 0.7673], ["B", "2b", 0, 0.1541, 0.5], ["B", "4c", 0.0058, 0.8561, 0.4099], ["B", "4c", 0.0134, 0.7168, 0.7655], ["B", "4c", 0.048, 0.4195, 0.1646], ["B", "4c", 0.1471, 0.5635, 0.9269], ["B", "4c", 0.1573, 0.9113, 0.3168], ["O", "2b", 0, 0.3392, 0.5], ["O", "2b", 0, 0.7504, 0.5], ["O", "4c", 0.0457, 0.0479, 0.5894], ["O", "4c", 0.0498, 0.5354, 0.2453], ["O", "4c", 0.0629, 0.416, 0.9139], ["O", "4c", 0.0642, 0.7543, 0.6813], ["O", "4c", 0.0698, 0.8657, 0.225], ["O", "4c", 0.1184, 0.7156, 0.8587], ["O", "4c", 0.1306, 0.8768, 0.4061], ["O", "4c", 0.14, 0.3174, 0.1591], ["O", "4c", 0.2362, 0.4804, 0.6836], ["O", "4c", 0.2495, 0.0596, 0.0011]]}}, "values": {"volume_Å3_per_atom": 12.17, "density_g_per_cm3": 2.92, "formation_energy_eV_per_atom": -2.478, "band_gap_eV": 6.06, "least_direct_gap_eV": 6.22, "magnetic_order": "none"}, "measured": ["Measured at 153 K: a = 11.625 Å, b = 7.101 Å, c = 13.744 Å and β = 106.87° (Yang et al., Crystal Growth & Design, 2011; COD 4500907). The relaxed volume is 1.4% smaller. In the measured cell, the relaxed fractional coordinates put every atom within 0.09 Å of its measured place."], "notes_on_the_results": {"notes": ["Relaxed Rb₅Li₆B₁₁O₂₂: space group C2, 44 atoms in the primitive cell, 12.17 Å³ per atom, 2.92 g/cm³", "Neighbours: Rb1 and Rb2 have 10 O at 2.78 to 3.50 Å and 2 Li at 3.17 to 3.38 Å [more O from 3.81 Å]. Rb3 has 9 O at 2.67 to 3.41 Å and 1 Li at 3.04 Å [1 more O at 3.53 Å]. Li1 has 4 O at 1.88 to 2.07 Å [LiO₄, with angles of 70 to 146°]. Li2 has 5 O at 1.92 to 2.21 Å. Li3 has 4 O at 1.83 to 2.02 Å [LiO₄, with angles of 72 to 133°]. B1, B4, B5 and B6 have 3 O at 1.32 to 1.41 Å. B2 and B3 have 4 O at 1.45 to 1.48 Å. O1, O10, O11 and O12 have 1 B at 1.32 to 1.34 Å, 2 Li at 1.83 to 2.02 Å and 2 Rb at 2.87 to 3.15 Å. O2 and O6 have 2 B at 1.45 to 1.47 Å (118 to 121° apart) and 2 Li at 1.97 to 2.07 Å. O3, O4 and O9 have 2 B at 1.38 to 1.48 Å (116 to 123° apart) and 2 Rb (1 at 2.67 to 2.78 and 1 at 3.28 to 3.34 Å). O5 has 2 B at 1.40 and 1.41 Å (120° apart), 1 Li at 2.21 Å and 2 Rb at 3.15 and 3.24 Å. O7 has 2 B at 1.39 and 1.45 Å (114° apart) and 3 Rb (1 at 3.12, 1 at 3.31 and 1 at 3.50 Å). O8 has 2 B at 1.38 and 1.48 Å (124° apart), 2 Li at 2.02 and 2.14 Å and 2 Rb at 3.40 and 3.42 Å. The shortest Li–B distance is 2.37 Å, Li–Li 2.61 Å and Rb–B 3.21 Å.", "Formation energy: −2.478 eV per atom, from bcc Rb (space group Im-3m), bcc Li (space group Im-3m), α-rhombohedral B (space group R-3m) and O₂ molecules.", "Magnetism: no moments.", "r²SCAN had relaxed the crystal to 12.37 Å³ per atom.", "Band gap (HSEsol): 6.06 eV, indirect, from a point near k = (0, 0.67, 0) to Γ. The least direct gap is 6.22 eV, at Γ. On this structure r²SCAN's gap is 5.04 eV, and its least direct gap is 5.19 eV. Here k is in the reciprocal axes of the conventional cell."]}, "run_times": {"this_calculation": ["The learned potential PET-MAD, first guess at the structure, which DFT may not use (44 atoms): 37 s on 4 vCPUs (Intel Xeon).", "r²SCAN single point, 3 runs (44 atoms): from 21 s to 64 s (both of those: 72 k-points) on 16 vCPUs, summing to 1.8 min.", "r²SCAN single point (44 atoms, 9 k-points): 15 s on 4 vCPUs (Intel Xeon).", "r²SCAN relaxation (44 atoms, 24 k-points, 7 steps): 32 s on 16 vCPUs (Intel Xeon).", "HSEsol relaxation (44 atoms, 9 k-points, 10 steps): 11 min on 16 vCPUs (AMD EPYC).", "r²SCAN single point with band energies, 2 runs (44 atoms, 24 k-points): 28 s (bands at 15 k-points) and 57 s (bands at 53 k-points) on 16 vCPUs (Intel Xeon).", "HSEsol single point with band energies (44 atoms, 15 k-points, bands at 1 k-point): 6.9 min on 16 vCPUs (Intel Xeon).", "Together these used 5.8 vCPU-hours."]}}